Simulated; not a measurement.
{"formula": "C11H18O3", "space_group": "P2_1", "property": "effective masses", "method": {"name": "r²SCAN+rVV10 without spin–orbit coupling or phonons, as the bare bands' conductivity masses, averaged over each edge's carriers at 300 K", "program": "The DFT code and BoltzTraP2 26.3.1"}, "notes": ["A carrier's mass is the harmonic mean over directions.", "The distance to the next band is the least at one k-point, among the states within 0.1 eV of the edge.", "A density-of-states mass gives the effective density of states at 300 K, and can lie under the conductivity mass where a band isn't parabolic.", "Values are capped at 50 mₑ. A heavier mass is only rough, and the interpolation's noise can make it far too light.", "Coordinates of k are in the reciprocal axes of the conventional cell.", "The remaining notes are on the crystal's structure and ground state.", "In a crystal of molecules, the gap in r²SCAN+rVV10 was typically 35 to 45% narrower than by G₀W₀ in our tests."], "values": {"electron_mass_mₑ": 4.1, "electron_masses_by_direction_mₑ": {"along b": 2.5, "along a": 3.0, "along c": "over 50"}, "electron_density_of_states_mass_mₑ": 4.5, "effective_density_of_conduction_states_at_300_K_per_cm3": 2.4e+20, "conduction_bottom_at": "zone-boundary point k = (0.5, 0, −0.5)", "distance_to_the_next_conduction_band_eV": 0.2, "hole_mass_mₑ": 18, "hole_masses_by_direction_mₑ": {"along b": 8.4, "along a": 26, "along c": "over 50"}, "hole_density_of_states_mass_mₑ": 13, "effective_density_of_valence_states_at_300_K_per_cm3": 1.2e+21, "valence_top_at": "Γ", "distance_to_the_next_valence_band_eV": 0.0}, "structure": {"cell": {"a": 7.436, "b": 6.486, "c": 10.998, "beta": 90.55}, "sites": [["C", "2a", 0.0376, 0, 0.1509], ["C", "2a", 0.1844, 0.7323, 0.3686], ["C", "2a", 0.2094, 0.5757, 0.1609], ["C", "2a", 0.2322, 0.7574, 0.5839], ["C", "2a", 0.2334, 0.9668, 0.1885], ["C", "2a", 0.2507, 0.5398, 0.5393], ["C", "2a", 0.2502, 0.8823, 0.4665], ["C", "2a", 0.2701, 0.7509, 0.2445], ["C", "2a", 0.3246, 0.0639, 0.975], ["C", "2a", 0.3594, 0.8168, 0.6865], ["C", "2a", 0.3638, 1.0041, 0.0877], ["H", "2a", -0.0006, 0.901, 0.0746], ["H", "2a", 0.0158, 0.1595, 0.1224], ["H", "2a", 0.0537, 0.4683, 0.7743], ["H", "2a", 0.0375, 0.7396, 0.3621], ["H", "2a", 0.063, 0.5597, 0.1616], ["H", "2a", 0.0918, 0.7706, 0.613], ["H", "2a", 0.1878, 0.0921, 0.9446], ["H", "2a", 0.2084, 0.1708, 0.5096], ["H", "2a", 0.2668, 0.4286, 0.1896], ["H", "2a", 0.2502, 0.6042, 0.0672], ["H", "2a", 0.2657, 0.0792, 0.2602], ["H", "2a", 0.3355, 0.7256, 0.7681], ["H", "2a", 0.3393, 0.9789, 0.7095], ["H", "2a", 0.3929, 0.917, 0.4508], ["H", "2a", 0.416, 0.7401, 0.2595], ["H", "2a", 0.43, 0.0875, 0.9093], ["H", "2a", 0.4996, 0.7972, 0.6598], ["H", "2a", 0.5044, 0.978, 0.112], ["O", "2a", 0.146, 0.063, 0.4633], ["O", "2a", 0.2286, 0.5294, 0.4188], ["O", "2a", 0.283, 0.3849, 0.5983]], "relaxed_in": "r²SCAN+rVV10", "starting_structure": "a measured one from the Crystallography Open Database"}, "ground_state": {"method": "r²SCAN+rVV10", "program": "dft", "energy_above_hull_meV_per_atom": 136, "magnetic_order": "none"}, "notes_on_the_results": {"notes": ["Electrons, whose edge lies at the zone-boundary point k = (0.5, 0, −0.5): 2.52 mₑ along b, 2.95 along a and 1500 along c, with a harmonic mean of 4.07. Their density-of-states mass, with all bands and valleys, is 4.45 mₑ. At the edge's own wavevector, the next band lies 0.36 eV higher. Among the states within 0.1 eV of the edge, that vertical distance falls to about 0.20 eV.", "Holes, whose edge lies at Γ: 8.39 mₑ along b, 25.5 along a and 110 along c, with a harmonic mean of 17.9. Their density-of-states mass, with all bands and valleys, is 13.2 mₑ. At the edge's own wavevector, the next band lies 0.25 eV lower. Among the states within 0.1 eV of the edge, that vertical distance falls to zero.", "The remaining notes are on the crystal's structure and ground state.", "Its volume ends 6% smaller than in the measured structure from which it began. The calculation leaves out thermal and zero-point expansion."], "on_the_method": {"known_error": "We have no test on crystals of molecules or on bands as narrow as its electrons' and holes', whose masses depend strongly on the functional, and whose real carriers often hop as small polarons."}}, "run_times": {"this_property": ["r²SCAN+rVV10 single point with band energies, 6 runs (64 atoms, 18 k-points): from 8 s (bands at 1 k-point) to 73 s (bands at 320 k-points) on 16 vCPUs (AMD EPYC), summing to 4.3 min.", "BoltzTraP2, band interpolation and Boltzmann transport (64 atoms, 6 bands, 396 irreducible k-points): 3 s on 4 vCPUs (Intel Xeon).", "Together these used 70 vCPU-minutes."]}}